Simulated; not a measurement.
{"formula": "RhIrGaAl", "space_group": "P4mm", "property": "orbital make-up of the electronic states", "method": {"name": "r²SCAN, with Löwdin's projections of the states", "program": "our DFT code", "known_error": "In our tests on 61 crystals, our DFT code and VASP agreed within 0.05 eV on a centre and 1 point on a share nine times in ten, but another choice of orbitals often changes a share by 10 to 60% of itself, and typically moves a centre by 0.1 eV, or by 0.3 for an early metal's d and 0.7 for a metal's p."}, "notes": ["Our DFT code projects the states on free atoms' orbitals, made orthogonal by Löwdin's method, and our own script averages over energy, so counts and shares are approximate.", "A shell's centre is the mean energy of the middle 80% of its filled states, over all its element's atoms, and its marks are the means around their 10% and 90% points. Its count includes its share of the bonds, so a formally empty shell has one too.", "Energies are from the Fermi level, and states are counted down to −12 eV, or −17 for Ga 4s, Ga 4p and Al 3p. A shell may have gaps between its marks, so its centre is a mean and needn't be a level. Weight in a distant band can pull a mark far out, and the centre too.", "Densities of states are of both spins, and are converged to about 5%, except beside narrow peaks and in dips. Those at the Fermi level are averaged over about 0.1 eV, so beside a steep edge they take in its tail.", "The rest of the states lies in shells that aren't named, such as most elements' outer s, or in no orbital, as between the atoms. Most metals' empty p shells aren't projected on, so their neighbours' counts and shares take in part of that weight.", "These states are calculated without spin–orbit coupling, which would split Ir 5d."], "structure": {"cell": {"a": 2.998, "c": 5.996}, "sites": [["Rh", "1a", 0, 0, 0], ["Ir", "1a", 0, 0, 0.4969], ["Ga", "1b", 0.5, 0.5, 0.7538], ["Al", "1b", 0.5, 0.5, 0.2467]], "relaxed_in": "r²SCAN", "starting_structure": "a calculated one from the Open Quantum Materials Database"}, "values": {"filled_shells": {"Rh 4d": {"electrons_per_atom": 8.5, "centre_eV": -3.53, "lower_mark_eV": -6.1, "upper_mark_eV": -1.8}, "Ir 5d": {"electrons_per_atom": 8.1, "centre_eV": -3.92, "lower_mark_eV": -6.7, "upper_mark_eV": -2.0}, "Ga 4s": {"electrons_per_atom": 1.0, "centre_eV": -8.81, "lower_mark_eV": -11.3, "upper_mark_eV": -5.6}, "Ga 4p": {"electrons_per_atom": 2.1, "centre_eV": -5.42, "lower_mark_eV": -9.5, "upper_mark_eV": -2.1}, "Al 3p": {"electrons_per_atom": 2.1, "centre_eV": -5.33, "lower_mark_eV": -9.1, "upper_mark_eV": -2.1}}, "states_at_the_fermi_level_per_eV_per_atom": 0.31, "mean_states_per_eV_per_atom_in_ranges_from_the_fermi_level": {"−1.5 to 0 eV": 0.18, "−0.3 to 0 eV": 0.2, "0 to 0.3 eV": 0.43, "0 to 1.5 eV": 0.46}, "shares_at_the_fermi_level_percent": {"Rh 4d": 43, "Ir 5d": 28, "Ga 4p": 11, "Al 3p": 10, "Ga 4s": 1, "the rest": 7}, "states_at_the_fermi_level_per_eV_per_atom_of_its_element": {"Rh 4d": 0.53, "Ir 5d": 0.34, "Ga 4s": 0.015, "Ga 4p": 0.13, "Al 3p": 0.13}}, "ground_state": {"method": "r²SCAN", "program": "our DFT code", "energy_above_hull_meV_per_atom": 40, "magnetic_order": "none"}, "notes_on_the_results": {"notes": ["Within 1.5 eV of the Fermi level the density of states, per eV and atom and averaged over about 0.1 eV, is highest (0.70) at +0.45 eV. It stays above half of that from +0.08 to +1.33 eV. Within 1.5 eV of the Fermi level it is lowest (0.12) at −0.45 eV."]}, "run_times": {"this_property": ["Our DFT code, r²SCAN single point with density of states (4 atoms, 864 k-points, 5,324-point k-mesh for the density of states): 57 s on 4 vCPUs (Intel Xeon)."]}}